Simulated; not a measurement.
{"material": "amorphous Si₇₉Y₂₁ oxynitride with 9% N", "family": "silicate, aluminate and oxynitride glasses", "design": {"Al": 0, "Mg": 0, "Sr": 0, "La": 0, "Y": 21, "Sc": 0, "Ta": 0, "Ti": 0, "nitrogen": 9}, "nominal_atomic_percent": {"Si": 28.08, "Y": 7.46, "O": 58.66, "N": 5.8}, "method": "A learned potential (a NEP fitted to r²SCAN) cooled 16 melts of about 400 atoms from 4059 K at 7 K/ps in LAMMPS. Anions were kept from pairing in the melts, and any percentage of N in the name is of the anions. The densities and neighbours are the potential's, at 300 K, over the 16 that stayed amorphous. The mean coordination counts the anions around a cation, which lie within 2.1 Å of Si and 3 Å of Y, or 0.1 Å more for nitrogen. The neighbours are counted in the same way. The rest are means over small cells, which the potential quenched faster. r²SCAN in the DFT code relaxed the atoms without spin, in a cell whose volume the potential had set, and HSE06 was run on the result. A gap lies between a cell's highest filled and lowest empty levels at Γ, so tail and defect states count. The formation energy is from the elements' crystals and O₂ and N₂ molecules, with no correction. The quench is many orders of magnitude faster than any real melt's, and the glass has no hydrogen or pores, so a deposited film may be denser or lighter. This composition may crystallise, unmix or lose nitrogen when it is really melted.", "check_against_measurements": {"summary": "This method's density was compared with 56 measurements on bulk silicate, aluminate and oxynitride glasses, of which 23 were new after the potential's last refit. It was 4% low on average and 11% low at worst, in the only glass with Ta, and a change between two glasses was off by 3.7% (root mean square). Only one glass had Ti, and every one with nitrogen also had Mg, Sr, Sc, Y or La. The number density is the same quantity over the known mean mass, so it has the same errors. No deposited film was compared, and nor was any gap, formation energy or coordination number.", "properties": {"density": {"bar": "met", "least_change_taken_as_resolved": "8%"}, "number density": {"bar": "met", "least_change_taken_as_resolved": "8%"}}}, "density_g_per_cm3": {"mean": 2.915, "standard_error": 0.016}, "atoms_per_nm3": {"mean": 71.029, "standard_error": 0.374}, "mean_coordination": {"mean": 4.461, "standard_error": 0.008}, "formation_energy_ev_per_atom": {"mean": -2.89, "standard_error": 0.016}, "r2scan_gap_ev": {"mean": 4.268, "standard_error": 0.145}, "hse06_gap_ev": {"mean": 5.231, "standard_error": 0.145}, "each_glass_density_g_per_cm3": [2.737, 2.935, 2.947, 2.999, 2.928, 2.912, 2.927, 2.965, 2.965, 2.945, 2.969, 2.843, 2.874, 2.914, 2.93, 2.85], "neighbours": {"Si": {"O": {"number": 3.495, "distance_angstrom": 1.633}, "N": {"number": 0.508, "distance_angstrom": 1.717}}, "Y": {"O": {"number": 5.633, "distance_angstrom": 2.366}, "N": {"number": 0.549, "distance_angstrom": 2.458}}}, "small_cells": {"asked": 6, "relaxed": 6, "with_hse06": 6, "whose_relaxation_ended_early": 0, "with_crystalline_order": 0}, "run_times": ["a learned potential's quench at 7 K/ps in LAMMPS, 4 melts to a run, 4 runs (397 to 402 atoms): 4,011 to 4,076 s each on 4 vCPUs (AMD EPYC).", "a learned potential's quench of 6 small cells in LAMMPS (79 atoms): 309 s on 4 vCPUs (AMD EPYC).", "r²SCAN relaxation, 6 runs (79 to 81 atoms): 27 to 59 s each on 16 vCPUs (AMD EPYC, Intel Xeon).", "r²SCAN single point, 6 runs (79 to 81 atoms): 7 to 13 s each on 16 vCPUs (AMD EPYC, Intel Xeon).", "HSE06 single point, 6 runs (79 to 81 atoms): 11 to 14 s each on 16 vCPUs (AMD EPYC)."]}